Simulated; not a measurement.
{"material": "amorphous Sb₂₅Te₇₅", "family": "chalcogenide glasses", "design": {"Ge": 0, "As": 0, "Sb": 25, "Si": 0, "Ga": 0, "chalcogens": {"Te": 100}}, "nominal_atomic_percent": {"Sb": 25, "Te": 75.0}, "method": "One small cell of this glass, which a learned potential quenched from the melt. r²SCAN-D3 in the DFT code relaxed the atoms without spin, in a cell whose volume the potential had set, and HSE06 was run on the result. A gap lies between a cell's highest filled and lowest empty levels at Γ. The gap without tail states leaves about four orbitals per hundred atoms out of each band. The formation energy is from the elements' crystals, with no correction. The quench is many orders of magnitude faster than any real melt's, and the glass has no hydrogen or pores, so a deposited film may be denser or lighter. This composition may crystallise or unmix when it is really melted. In tests r²SCAN-D3 lowered the potential's resting cells by 20 to 75 meV/atom, so the potential's structures are approximate. No glass with Sb and without Ge was compared with measurements. In such selenides this potential has given Sb four Se at 2.72 Å, where measured Ge–Ga–Sb–Se glasses have three at 2.58 Å, so this network may be its artefact.", "check_against_measurements": "None of these values has been checked against measurements.", "atoms_in_the_cell": {"Sb": 20, "Te": 60}, "shows_crystalline_order": false, "formation_energy_ev_per_atom": 0.016, "r2scan_gap_ev": 0.344, "r2scan_gap_without_tail_states_ev": 0.888, "hse06_gap_ev": 0.51, "hse06_gap_without_tail_states_ev": 1.157, "relaxation": {"converged": true, "steps": 19, "energy_change_ev": -3.199, "largest_force_left_ev_per_angstrom": 0.048}, "structure_from_the_learned_potential": {"cubic_cell_side_angstrom": 14.024, "positions_angstrom": {"Sb": [[6.009, 2.526, 13.593], [8.892, 3.088, 2.442], [10.713, 2.45, 6.126], [2.758, 4.002, 8.848], [3.291, 8.887, 9.729], [12.567, 1.926, 10.105], [7.302, 12.351, 13.117], [0.658, 2.146, 13.366], [6.414, 6.298, 1.657], [11.343, 11.798, 7.328], [5.097, 0.244, 8.65], [11.133, 11.41, 0.791], [9.326, 5.061, 9.528], [0.761, 7.127, 6.475], [9.217, 8.161, 12.649], [1.342, 12.979, 8.614], [5.67, 9.626, 4.327], [7.23, 8.753, 8.449], [13.471, 8.491, 10.337], [8.125, 5.919, 5.486]], "Te": [[7.937, 5.106, 12.678], [1.717, 7.559, 11.681], [8.636, 0.346, 11.537], [9.236, 5.958, 2.579], [12.418, 5.429, 3.689], [11.953, 4.56, 11.234], [13.587, 6.005, 8.926], [6.947, 9.586, 1.235], [1.042, 12.52, 1.47], [3.651, 3.97, 13.004], [13.822, 0.358, 6.503], [9.92, 7.862, 9.88], [0.077, 4.754, 0.327], [2.195, 4.418, 2.148], [8.703, 11.69, 8.831], [4.664, 13.899, 13.734], [12.077, 0.918, 13.369], [5.993, 8.53, 11.099], [12.799, 12.512, 9.932], [2.477, 1.156, 10.126], [7.089, 13.172, 3.405], [7.498, 13.415, 7.048], [9.679, 9.589, 2.394], [8.707, 13.788, 1.233], [13.29, 9.458, 0.66], [14.0, 12.793, 12.856], [2.867, 11.497, 11.095], [5.331, 6.775, 4.299], [3.672, 13.036, 6.248], [10.1, 3.555, 13.496], [12.492, 8.898, 4.29], [4.487, 13.418, 2.45], [5.742, 3.464, 2.329], [0.803, 9.657, 8.0], [10.067, 1.652, 8.857], [13.681, 11.431, 5.178], [6.717, 5.817, 8.119], [4.934, 10.084, 7.116], [7.986, 2.777, 5.287], [1.898, 7.824, 3.303], [12.298, 13.102, 3.33], [1.44, 1.283, 1.922], [5.552, 11.861, 10.291], [2.77, 10.323, 3.919], [4.232, 9.96, 0.139], [0.866, 4.246, 4.724], [4.768, 4.975, 10.648], [11.262, 8.854, 6.88], [11.946, 7.429, 13.349], [3.021, 1.639, 5.358], [3.432, 7.414, 0.796], [6.688, 2.047, 10.534], [4.771, 3.015, 7.013], [13.738, 2.998, 7.61], [11.773, 2.741, 3.09], [3.362, 6.58, 7.404], [8.464, 8.961, 5.593], [10.704, 5.294, 6.892], [9.949, 10.96, 12.164], [10.0, 13.135, 5.049]]}}, "structure_relaxed_by_dft": {"cubic_cell_side_angstrom": 14.024, "positions_angstrom": {"Sb": [[6.252, 2.394, 13.813], [8.828, 2.832, 2.855], [10.915, 2.549, 6.377], [2.593, 4.238, 9.033], [3.075, 9.086, 9.69], [12.825, 2.028, 10.022], [6.929, 12.283, 12.915], [0.44, 1.745, 13.106], [6.08, 6.097, 1.671], [11.352, 11.73, 7.218], [5.147, 0.656, 8.858], [10.896, 11.585, 0.81], [9.191, 5.19, 9.527], [0.752, 7.274, 6.395], [9.37, 8.197, 13.028], [1.706, 13.062, 8.551], [5.682, 9.516, 4.068], [7.211, 8.973, 8.212], [13.191, 8.696, 10.637], [8.171, 5.77, 5.561]], "Te": [[8.117, 4.831, 12.774], [1.674, 7.904, 11.832], [8.501, 0.166, 11.597], [9.174, 5.707, 2.749], [12.373, 5.323, 3.459], [12.084, 4.745, 11.378], [13.412, 6.139, 9.381], [6.787, 9.136, 1.003], [0.769, 12.433, 1.394], [3.744, 3.455, 13.013], [0.212, 0.524, 6.32], [9.688, 7.972, 10.152], [0.2, 4.498, 13.836], [2.254, 4.237, 1.804], [8.778, 11.482, 8.853], [4.696, 13.823, 13.887], [11.628, 1.132, 13.153], [5.624, 8.597, 11.094], [13.162, 12.991, 9.72], [2.503, 1.296, 10.134], [7.255, 13.033, 3.702], [7.606, 13.416, 7.31], [9.755, 9.485, 2.372], [8.621, 13.55, 1.322], [13.33, 9.517, 0.731], [13.964, 12.442, 12.684], [2.797, 11.781, 11.168], [5.202, 6.7, 4.293], [4.306, 13.304, 5.958], [10.287, 3.52, 0.05], [12.481, 8.906, 3.323], [4.594, 13.231, 2.674], [5.681, 3.204, 2.575], [0.335, 9.712, 7.882], [10.19, 1.727, 9.028], [13.807, 11.856, 5.262], [6.612, 5.791, 8.275], [4.957, 10.044, 6.845], [8.042, 2.739, 5.673], [1.58, 8.075, 3.748], [12.138, 13.036, 3.334], [1.446, 1.13, 1.667], [5.454, 12.114, 10.229], [3.089, 10.408, 3.252], [4.362, 9.308, 13.58], [0.913, 4.559, 4.303], [4.874, 4.827, 10.806], [11.255, 8.881, 6.751], [12.22, 7.369, 13.206], [3.08, 1.65, 5.291], [3.379, 6.902, 0.676], [6.73, 2.188, 10.689], [4.532, 3.377, 7.017], [13.858, 3.222, 7.554], [11.824, 2.544, 3.198], [3.257, 6.762, 7.52], [8.654, 8.892, 5.655], [10.722, 5.515, 6.965], [9.997, 10.831, 12.228], [10.054, 13.453, 5.316]]}}, "run_times": ["a learned potential's quench at 0.5 K/ps in LAMMPS, 4 melts to a run, 4 runs (400 atoms): 4,208 to 5,736 s each on 4 vCPUs (AMD EPYC, Intel Xeon).", "a learned potential's quench of 6 small cells in LAMMPS (80 atoms): 251 s on 4 vCPUs (AMD EPYC).", "r²SCAN-D3 relaxation, 6 runs (80 atoms): 159 to 690 s each on 16 vCPUs (AMD EPYC, Intel Xeon).", "r²SCAN-D3 single point, 6 runs (80 atoms): 11 to 33 s each on 16 vCPUs (AMD EPYC, Intel Xeon).", "HSE06 single point, 6 runs (80 atoms): 32 to 87 s each on 16 vCPUs (AMD EPYC, Intel Xeon)."]}